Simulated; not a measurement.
{"formula": "NiZn2Ga", "space_group": "P6_3/mmc", "property": "orbital make-up of the electronic states", "method": {"name": "r²SCAN, with Löwdin's projections of the states", "program": "our DFT code", "known_error": "In our tests on 61 crystals, our DFT code and VASP agreed within 0.05 eV on a centre and 1 point on a share nine times in ten, but another choice of orbitals often changes a share by 10 to 60% of itself, and typically moves a centre by 0.1 eV, or by 0.3 for an early metal's d and 0.7 for a metal's p."}, "notes": ["Our DFT code projects the states on free atoms' orbitals, made orthogonal by Löwdin's method, and our own script averages over energy, so counts and shares are approximate.", "A shell's centre is the mean energy of the middle 80% of its filled states, over all its element's atoms, and its marks are the means around their 10% and 90% points. Its count includes its share of the bonds, so a formally empty shell has one too.", "In our tests against measurement (in arXiv:1505.05245 and arXiv:2007.11150), r²SCAN put the d states of Zn and Cd 1.6 to 3.2 eV too high.", "Energies are from the Fermi level, and states are counted down to −12 eV, or −17 for Zn 3d, Ga 4s and Ga 4p. A shell may have gaps between its marks, so its centre is a mean and needn't be a level. Weight in a distant band can pull a mark far out, and the centre too.", "Densities of states are of both spins, and are converged to about 5%, except beside narrow peaks and in dips. Those at the Fermi level are averaged over about 0.1 eV, so beside a steep edge they take in its tail.", "The rest of the states lies in shells that aren't named, such as most elements' outer s, or in no orbital, as between the atoms. Most metals' empty p shells aren't projected on, so their neighbours' counts and shares take in part of that weight."], "values": {"filled_shells": {"Ni 3d": {"electrons_per_atom": 9.0, "centre_eV": -2.11, "lower_mark_eV": -3.5, "upper_mark_eV": -1.1}, "Zn 3d": {"electrons_per_atom": 10.0, "centre_eV": -7.56, "lower_mark_eV": -8.0, "upper_mark_eV": -7.0}, "Ga 4s": {"electrons_per_atom": 1.5, "centre_eV": -6.92, "lower_mark_eV": -9.9, "upper_mark_eV": -2.6}, "Ga 4p": {"electrons_per_atom": 3.0, "centre_eV": -3.86, "lower_mark_eV": -8.1, "upper_mark_eV": -0.7}}, "states_at_the_fermi_level_per_eV_per_atom": 0.24, "mean_states_per_eV_per_atom_in_ranges_from_the_fermi_level": {"−1.5 to 0 eV": 0.47, "−0.3 to 0 eV": 0.26, "0 to 0.3 eV": 0.23, "0 to 1.5 eV": 0.19}, "shares_at_the_fermi_level_percent": {"Ga 4p": 41, "Ni 3d": 27, "Ga 4s": 4, "Zn 3d": 2, "the rest": 25}, "states_at_the_fermi_level_per_eV_per_atom_of_its_element": {"Ni 3d": 0.25, "Zn 3d": 0.009, "Ga 4s": 0.042, "Ga 4p": 0.39}}, "structure": {"cell": {"a": 4.064, "c": 7.661}, "sites": [["Ni", "2c", "1/3", "2/3", 0.25], ["Zn", "4f", "1/3", "2/3", 0.5759], ["Ga", "2b", 0, 0, 0.25]], "relaxed_in": "r²SCAN", "starting_structure": "a calculated one from the Alexandria database"}, "ground_state": {"method": "r²SCAN", "program": "our DFT code", "energy_above_hull_meV_per_atom": 37, "magnetic_order": "none"}, "notes_on_the_results": {"notes": ["Within 1.5 eV of the Fermi level the density of states, per eV and atom and averaged over about 0.1 eV, is highest (0.79) at the lower end of that range. Within 1.5 eV of the Fermi level it is lowest (0.14) at +0.90 eV."]}, "run_times": {"this_property": ["Our DFT code, r²SCAN single point with density of states (8 atoms, 500 k-points, 3,249-point k-mesh for the density of states): 35 s on 4 vCPUs (AMD EPYC)."]}}